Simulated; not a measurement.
{"formula": "Sr2WO5", "space_group": "C2/c", "property": "refractive index and optical absorption", "method": {"name": "r²SCAN by independent particles, moved to HSE06's gap, without excitons, local fields, phonons or spin–orbit coupling", "program": "dft", "known_error": "In our tests on 54 crystals with direct gaps over 1.2 eV, it missed the refractive index measured below the gap by 3% on average, while Abbe numbers were about a quarter too high, and absorption near the edge was often only half the measured."}, "notes": ["If p, d or f levels of W form a band edge, spin–orbit coupling mixes them, which can brighten a weak or forbidden transition, though not one that parity forbids, and can shrink the spread between polarisations.", "The onsets share the error of HSE06's gap. In our tests on 25 oxides of early transition metals to which it gave 2 to 4 eV, HSE06 missed the measured gap, mostly an edge of absorption, by 0.4 eV on average, and was usually too wide.", "The remaining notes are on the crystal's structure and ground state.", "The gap in r²SCAN is typically 20 to 30% too narrow, by our tests."], "caution": "The crystal's structure or ground state is in some doubt; see the notes after the results.", "values": {"refractive_index_at_long_wavelengths": 2.03, "electronic_permittivity": 4.14, "refractive_index_at_589_nm": 2.09, "refractive_index_at_589_nm_by_polarisation": {"at 3° from c": 2.05, "along b": 2.11, "nearly perpendicular to the bc plane": 2.12}, "birefringence_at_long_wavelengths": 0.072, "birefringence_at_589_nm": 0.074, "abbe_number": 24, "onset_of_direct_absorption_at_1_per_μm_eV": 4.54, "onset_above_band_gap_eV": 0.68, "onset_of_direct_absorption_at_10_per_μm_eV": 4.87, "direct_absorption_at_589_nm_per_μm": 0, "efficiency_of_an_ideal_solar_cell_0.5_μm_thick_by_direct_absorption_percent": 0.0}, "structure": {"cell": {"a": 11.365, "b": 5.675, "c": 7.717, "beta": 109.68}, "sites": [["Sr", "8f", 0.172, 0.474, 0.3356], ["W", "4a", 0, 0, 0], ["O", "4e", 0, 0.0697, 0.25], ["O", "8f", 0.1267, 0.2361, 0.5881], ["O", "8f", 0.129, 0.2256, 0.0394]], "relaxed_in": "r²SCAN", "starting_structure": "a calculated one from the Alexandria database"}, "ground_state": {"method": "r²SCAN", "program": "dft", "energy_above_hull_meV_per_atom": 64, "magnetic_order": "none"}, "notes_on_the_results": {"notes": ["Every transition is moved up by 1.02 eV, which makes the least direct gap 4.17 eV, as in HSE06. The band gap in HSE06 is 3.86 eV, and without phonons nothing is absorbed between the two.", "The transition across r²SCAN's least direct gap, at Γ, is forbidden or nearly so: its Kane energy 2|p|²/m is under 0.01 eV. The first transition at that point whose mean Kane energy is 1 eV or more lies 0.84 eV higher.", "Direct absorption that is under 1 per μm, but can still matter in a thick piece, begins at the least direct gap of 4.17 eV.", "Some polarisation reaches 1 per μm at 4.37 eV, and at 4.67 eV all of them do, a spread of 0.29 eV. The first polarisation lies along c and the last at 30° from a, 80° apart.", "Up to 11 eV, the mean ε₂, smoothed, has a peak of 8.1 at 5.6 eV.", "The remaining notes are on the crystal's structure and ground state.", "The crystal lies 64 meV per atom above another structure of this formula, one from our own calculations in space group C2/m.", "Another structure of this formula, one from the Materials Project in space group Pnma, lies 51 meV per atom below the crystal."]}, "run_times": {"this_property": ["HSE06 single point with band energies (16 atoms, 45 k-points, bands at 4 k-points): 16 s on 16 vCPUs (AMD EPYC).", "r²SCAN single point with independent-particle optics, 2 runs (16 atoms, 72 k-points): 15 s (1 k-point for the optics, 56 empty bands) and 5.8 min (80 empty bands) on 4 vCPUs (AMD EPYC).", "Together these used 28 vCPU-minutes."]}}